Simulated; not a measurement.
{"formula": "Li2TiGeO5", "space_group": "P4/nmm", "property": "spin–orbit splittings at the band edges", "method": {"name": "r²SCAN with spin–orbit coupling", "program": "dft", "known_error": "In our tests on 11 semiconductors with no atom heavier than tellurium, r²SCAN's split-off energies were typically 5% under the measured ones (in Carrier and Wei, arXiv:cond-mat/0403409), while its gaps are usually too narrow, and its spin splittings have had only one test against measurement (Sakano et al., arXiv:1205.3005)."}, "notes": ["The bands, and so the gap, were made self-consistent with spin–orbit coupling, with no atom moved.", "The crystal has an inversion, which with time reversal keeps every level twofold, so no band's spins are split.", "The remaining notes are on the crystal's structure and ground state.", "In a wide-gap oxide of Ti, V, Nb, Ta, Mo or W, the gap in r²SCAN is typically 0 to 15% below the measured edge of absorption, by our tests."], "structure": {"origin_choice": 2, "cell": {"a": 6.603, "c": 4.432}, "sites": [["Li", "4d", 0, 0, 0], ["Ti", "2c", 0.25, 0.25, 0.3914], ["Ge", "2b", 0.75, 0.25, 0.5], ["O", "2c", 0.25, 0.25, 0.7756], ["O", "8i", 0.25, 0.5367, 0.2662]], "relaxed_in": "r²SCAN", "starting_structure": "a calculated one from the Materials Project"}, "values": {"r²SCAN_gap_without_the_coupling_eV": 4.11, "r²SCAN_gap_with_the_coupling_eV": 4.11, "valence_top_at": "Γ", "conduction_bottom_at": "M", "valence_spin_splitting_meV": 0, "valence_spin_splitting_coefficient_α_eV_Å": 0, "conduction_spin_splitting_meV": 0, "conduction_spin_splitting_coefficient_α_eV_Å": 0}, "ground_state": {"method": "r²SCAN", "program": "dft", "energy_above_hull_meV_per_atom": 1, "magnetic_order": "none"}, "notes_on_the_results": {"notes": ["Without the coupling, neither edge is a threefold level that lies clear of the other bands, so no split-off energy is given."]}, "run_times": {"this_property": ["r²SCAN+SOC single point with band energies (18 atoms, 48 k-points, with a search for the band edges over many further k-points): 9 s on 16 vCPUs (AMD EPYC)."]}}